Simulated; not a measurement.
{"formula": "C6H6ClO2PSn", "space_group": "P-1", "property": "lattice thermal conductivity", "of": {"temperature_K": 600}, "method": {"name": "the phonons' Boltzmann equation by relaxation times, with three-phonon and isotope scattering, and wave-like tunnelling between branches, on forces from r²SCAN+rVV10", "program": "The DFT code and phono3py 4.13, with our own scripts for the force constants", "known_error": "In our tests near 300 K, some in PBEsol, crystals that were too anharmonic for this method or had imaginary modes came out at 0.3 to 4 times the measured value."}, "notes": ["Hydrogen's zero-point motion is large, and its effect on the force constants is left out. An element's sites are numbered in the order in which the structure lists them.", "Wavevectors q are in the reciprocal axes of the conventional cell.", "The values leave out spin–orbit coupling.", "The remaining notes are on the crystal's structure and ground state.", "The gap in r²SCAN+rVV10 is typically 20 to 30% too narrow, by our tests."], "caution": "Some of these results are doubtful; see the notes after them.", "structure": {"cell": {"a": 5.451, "b": 8.597, "c": 9.201, "alpha": 102.98, "beta": 95.19, "gamma": 99.39}, "sites": [["Sn", "2i", 0.2194, 0.3175, 0.078], ["H", "2i", 0.1009, 0.6379, 0.5839], ["H", "2i", 0.0899, -0.0146, 0.3751], ["H", "2i", 0.2019, 0.237, 0.5821], ["H", "2i", 0.2085, 0.8927, 0.7873], ["H", "2i", 0.3285, 0.7182, 0.1994], ["H", "2i", 0.398, 0.5753, 0.3992], ["C", "2i", 0.2683, 0.0671, 0.3855], ["C", "2i", 0.2767, 0.7211, 0.5916], ["C", "2i", 0.3356, 0.8632, 0.7056], ["C", "2i", 0.3296, 0.208, 0.5006], ["C", "2i", 0.4361, 0.0311, 0.2823], ["C", "2i", 0.4434, 0.686, 0.4884], ["P", "2i", 0.3542, 0.851, 0.1326], ["O", "2i", 0.0989, 0.8519, 0.0512], ["O", "2i", 0.4289, 0.1552, 0.9597], ["Cl", "2i", 0.2219, 0.4619, 0.8646]], "relaxed_in": "r²SCAN+rVV10", "starting_structure": "a measured one from the Crystallography Open Database"}, "values": {"conductivity_W_per_m_K": null}, "ground_state": {"method": "r²SCAN+rVV10", "program": "dft", "energy_above_hull_meV_per_atom": 126, "magnetic_order": "none"}, "notes_on_the_results": {"notes": ["The conductivity isn't settled, since the fitted force constants give imaginary phonons, among them one of 9i cm⁻¹ at q = (0, 1/2, 1/2) (in the Brillouin zone of P-1), with 63% of its kinetic energy on C (17% on C6 and 16% on C4) and 16% on Sn, which may be the fit's error or a real instability.", "With the imaginary modes simply left out, phono3py gives 1.4 W/(m K) at 600 K, as a mean over directions, with principal values from 0.39 to 2.7. That is by relaxation times and tunnelling, and without four-phonon scattering. It may be far off, and counts as no value. In our test in DFT, five real crystals with modes of up to 110i cm⁻¹ came out at 0.3 to 1.9 times their measured conductivities.", "Its harmonic spectrum, by frozen waves, leaves it unsettled whether any mode is imaginary. The lowest came out at 7i cm⁻¹ at q = (0, 1/2, 1/2).", "The remaining notes are on the crystal's structure and ground state.", "Its volume ends 5% smaller than in the measured structure from which it began. The calculation leaves out thermal and zero-point expansion."]}, "run_times": {"this_property": ["Drawing of randomly displaced supercells: 7 s on 4 vCPUs (AMD EPYC).", "r²SCAN+rVV10 single point, 146 runs: from 8 s (136 atoms, 2 k-points) to 61 s (136 atoms, 6 k-points) on 16 vCPUs, summing to 53 min.", "r²SCAN DFPT permittivity and Born charges with their ground state (34 atoms, 30 k-points, further k-points of its own for the field's response): 40 s on 16 vCPUs (Intel Xeon).", "phono3py, harmonic phonons, after a fit of force constants to given forces (34 atoms, 175 q-points): 25 min on 32 vCPUs (AMD EPYC).", "phono3py, phonon Boltzmann transport by relaxation times with three-phonon scattering, after a fit of force constants to given forces (34 atoms, 175 q-points): 44 min on 32 vCPUs (Intel Xeon).", "Together these used 51 vCPU-hours."]}}